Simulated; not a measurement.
{"property": "capture of carriers at a defect's level", "host": "zinc-blende GaAs", "formula": "GaAs", "space_group": "F-43m", "defect": "Ga on a site of As", "symbol": "Ga_As", "level": "(+1/0)", "series": ["Capture at the levels of Ga_As in zinc-blende GaAs", "Capture at the (+1/0) level of Ga_As in zinc-blende GaAs, alone and with a neighbouring defect", "Capture at the (+1/0) level of defects on a site of As in zinc-blende GaAs", "Capture at the (+1/0) level of Ga on an anion's site, in several hosts"], "method": "Every value is calculated by DFT, and not measured, in our plane-wave PAW DFT code. Each is under its method's name: the screened hybrid HSE06; DD-r²SCAN, which is r²SCAN with a share of 1/ε∞ = 0.086 of unscreened exact exchange; the middle-range hybrid HISS; or plain r²SCAN, whose gap is too narrow. The cell has 216 sites, on r²SCAN's lattice, with one mean-value k-point and smooth cutoffs centred on 300 eV (HSE06 and HISS) and 360 eV (DD-r²SCAN and r²SCAN). The defect's runs and the band edges take large frozen cores for As. Each charge's start came from a search of many sites, shapes and spins in r²SCAN and HSE06, on an earlier build. HSE06 relaxed those starts. To find two states that a downhill path joins, one charge's structure is then given the other charge and relaxed. Each method relaxed both states at those spins, and followed each along the line through the minima, with closed shells kept unpolarised. Lower electronic states were searched for at both minima's structures, and not at the other points. The points take a looser SCF tolerance than the default, which moved a test's energy by under 0.2 meV. Where the carrier leaves its orbital on the defect, the difference of the two curves is extended as a straight line. Levels have Kumagai and Oba's correction (Phys. Rev. B 89, 195205), and count from that method's own band edges. The ions beyond the cell are added, as a second vibration that a point charge displaces, to the relaxation energies, Huang–Rhys factors, light, barriers and cross-sections. Cross-sections follow Alkauskas, Yan and Van de Walle (Phys. Rev. B 90, 075202), on each method's anharmonic curves. All take HSE06's electron–phonon coupling with the bands within 26 meV of the edge, uncorrected for the cell's charge, and a point charge's Sommerfeld factor at HSE06's harmonic mean mass. That analysis is by our own code. There is no spin–orbit coupling, dispersion term, vibrational entropy or narrowing of the gap by vibrations.", "lab_check": {"result": "This kind missed most of the marks that were set before it was compared with measurements. Only its levels passed. The figures are HSE06's, mostly for Si, Ge and GaN, and no gate oxide or silicon nitride was checked.", "levels": "Passed in HSE06 and DD-r²SCAN, and missed in the other two. 55 of 57 were found, and missed by 0.13 eV on average (10% of the gap), and by up to 0.67. DD-r²SCAN's missed by 0.13, HISS's by 0.18 and r²SCAN's by 0.28. Differences within a host missed by 0.14 eV, which is 90% of their mean size, though those over 0.2 eV had the right sign in 93% of pairs. The only three in oxides (Ga₂O₃ and ZnO) were all about 0.4 eV too shallow (34 to 71% of their depth). HSE06's gaps of GaN and AlN are 8% too narrow, and the other hybrids' 5 to 16% too wide. Oxides' gaps may be further off.", "relaxation_energies": "Missed. 20 were too large by 0.17 eV on average (53% of the measured mean), as an offset and not a factor, and the other hybrids' were larger still. In GaN about 0.07 eV of that comes from how the measured ones are defined. Changes within a host were good to 28%, and those over 0.1 eV had the right sign in 96% of pairs. Ten phonon energies were 37% too low, largely as they leave out the ions beyond the cell.", "light": "Missed. All 16 energies were too low, by 0.45 eV on average (17%; DD-r²SCAN's missed by 12% and HISS's by 11%) and by up to 1.3 in ZnO, though changes over 0.2 eV within a host all had the right sign. Ten widths in GaN were within 11% on average, but their order was unreliable.", "cross_sections": "Missed badly. 30 of 44 got a value. The 16 that release under three times their relaxation energy were off by a median factor of 10, and by up to 10⁵. The other 14 were off by a median factor of about 6,000, and by up to 10¹⁰ or more, nearly all too low, as were all 7 at attractive centres.", "barriers": "Missed. The cross-sections' own had a value for only 11, which missed by 0.02 eV on average, or as much as their size. Of the 16 classical barriers on the curves, 8 were under 0.1 eV, and the rest were 0.12 to 2.3 eV. So a high barrier or a small cross-section here doesn't show that the real capture is slow."}, "known_error": "A random sample, of 69 levels of 25 defects, was repeated in HSE06 in a cell about twice as large, at one k-point. In gaps over 2 eV the levels moved by 0.3% of the gap on average, the relaxation energies by 1.5% of their mean and the barriers by 5% of theirs. In narrower gaps those were 1.3%, 7% and 27%, the last mostly in a few cases. Cross-sections typically moved under twofold, but at worst by over 10⁵ (in Ge). By the later, fuller set of those repeats, about one in nine distances between the minima, and one in seven Huang–Rhys factors, moved by 10% or more. Searching 26 crossings in all coordinates changed their barriers by about 20% of their mean, and lowered 5 by over 0.1 eV. In a small cell, VASP's HSE06 repeated 172 sums of the two relaxation energies to 0.3% of their mean in the wider gaps, and to 0.5% in the narrower. In one more it ended in another electronic state, and was 55% higher. A barrier that rests on an extended curve is rough. Searching 61 defects again, with three times the random moves, found a lower state at 7 of their 183 stable charges (4%).", "definitions": "Q is the mass-weighted distance along the straight line from the higher charge's minimum (x = 0) to the lower's (x = 1). A charge's relaxation energy is its energy at the other's structure above its own minimum. Its phonon energy is from the cell's curvature along Q about that minimum, and its Huang–Rhys factor counts the phonons in its relaxation. A barrier on the curves is the least classical energy at which the two states meet, with the carrier at its band's edge. Tunnelling or a crossing off the line can make a real activation energy far lower, and a repulsive centre's field adds to it. Marcus's is (released − λ)²/4λ, for the mean relaxation energy λ, where the two are within twofold. A capture is inverted if it releases more than the final charge's relaxation energy. Light's energies are vertical ones, between the level and that band's edge. They're given where they lie in the gap and both charges keep the carrier on the defect, and don't show that it glows. A width is at half height, for a Gaussian. It takes one vibration along the line for all those in the cell, and so is narrower than they would give wherever soft and stiff ones both take part. A cross-section is for direct capture by many phonons alone, into one final structure, and is the coefficient over √(3kT/m), with the density-of-states mass. It leaves out capture through excited or hydrogen-like states, other vibrations, Auger capture and light, so a real one can be far larger. The carrier is taken to be in its band, though many oxides trap holes by themselves. A host's atom between the sites, with an empty site beside it, has sometimes just swung aside by about 1 Å, with its bonds whole. A small v is a vacancy.", "notes_with_values_in_HSE06_unless_they_name_another_method": ["Some of these results are doubtful; see the notes after them."], "band_gap_eV": {"HSE06": 1.35, "DD-r²SCAN": 1.35, "HISS": 1.72, "r²SCAN": 0.96}, "level_above_valence_band_eV": {"HSE06": 0.11, "DD-r²SCAN": 0.09, "HISS": 0.24, "r²SCAN": -0.08}, "distance_between_the_minima_u½Å": {"HSE06": 2.59, "DD-r²SCAN": 2.44, "HISS": 2.57, "r²SCAN": 2.32}, "longest_move_of_an_atom_Å": {"HSE06": 0.11, "DD-r²SCAN": 0.11, "HISS": 0.12, "r²SCAN": 0.1}, "part_of_each_relaxation_energy_from_ions_beyond_the_cell_eV": 0.01, "states": [{"charge": 1, "net_spin_μB": 3, "structure_in_HSE06": "One Ga lies on a 4-fold site of As, with 4 Ga at 2.56 to 2.59 Å.", "relaxation_is_a_rough_one_from_an_extended_curve_in": "r²SCAN", "relaxation_energy_eV": {"HSE06": 0.23, "DD-r²SCAN": 0.21, "HISS": 0.26, "r²SCAN": 0.18}, "phonon_energy_meV": {"HSE06": 16, "DD-r²SCAN": 16, "HISS": 17, "r²SCAN": 15}, "Huang_Rhys_factor": {"HSE06": 14.0, "DD-r²SCAN": 13.0, "HISS": 15.0, "r²SCAN": 11.0}}, {"charge": 0, "net_spin_μB": 2, "structure_in_HSE06": "One Ga lies on a 4-fold site of As, with 4 Ga at 2.39 to 2.52 Å.", "relaxation_energy_eV": {"HSE06": 0.28, "DD-r²SCAN": 0.26, "HISS": 0.32, "r²SCAN": 0.22}, "phonon_energy_meV": {"HSE06": 19, "DD-r²SCAN": 20, "HISS": 21, "r²SCAN": 19}, "Huang_Rhys_factor": {"HSE06": 14.0, "DD-r²SCAN": 13.0, "HISS": 15.0, "r²SCAN": 11.0}}], "electron_capture": {"reaction": "Ga_As(+1) + e⁻ → Ga_As(0)", "centre": "attractive", "energy_released_eV": {"HSE06": 1.24, "DD-r²SCAN": 1.26, "HISS": 1.48, "r²SCAN": 1.03}, "barrier_rests_on_an_extended_curve_in": "HSE06, DD-r²SCAN, HISS and r²SCAN", "barrier_on_the_curves_eV": {"HSE06": 0.63, "DD-r²SCAN": 0.71, "HISS": 0.8, "r²SCAN": 0.55}, "Marcus's_barrier_eV": {"HSE06": 0.95, "DD-r²SCAN": 1.11, "HISS": 1.2, "r²SCAN": 0.86}, "emitted_light_eV": {"HSE06": 0.96, "DD-r²SCAN": 1.0, "HISS": 1.16, "r²SCAN": 0.81}, "its_width_at_0_K_eV": {"HSE06": 0.17, "DD-r²SCAN": 0.17, "HISS": 0.19, "r²SCAN": 0.16}, "doubts_on_the_cross_section": "In HSE06 the capture releases over three times its relaxation energy, where one vibration gives far too little, and other routes usually take over. An attractive centre often captures much faster through its hydrogen-like states.", "direct_multiphonon_cross_section_at_300_K_cm²": {"HSE06": "under 1e-24", "DD-r²SCAN": "under 1e-24", "HISS": "under 1e-24", "r²SCAN": "under 1e-24"}, "in_HSE06": {"coupling_eV_per_u½Å": 0.0006, "coupling_taken_at": "Ga_As(0)", "Sommerfeld_factor_at_300_K": 3.2}}, "hole_capture": {"reaction": "Ga_As(0) + h⁺ → Ga_As(+1)", "centre": "neutral", "energy_released_eV": {"HSE06": 0.11, "DD-r²SCAN": 0.09, "HISS": 0.24, "r²SCAN": -0.08}, "barrier_on_the_curves_eV": {"HSE06": 0.02, "DD-r²SCAN": 0.02, "HISS": 0.0, "r²SCAN": 0.1}, "Marcus's_barrier_eV": {"HSE06": 0.02, "DD-r²SCAN": 0.02, "HISS": 0.0, "r²SCAN": 0.1}, "absorbed_light_that_frees_the_carrier_eV": {"HSE06": 0.39, "DD-r²SCAN": 0.35, "HISS": 0.56, "r²SCAN": 0.15}, "direct_multiphonon_cross_section_at_300_K_cm²": {"HSE06": 1.9e-14, "DD-r²SCAN": 1.4e-14, "HISS": 4.9e-14, "r²SCAN": 1.5e-16}, "its_range_among_the_hybrids_in_decades": 0.5, "in_HSE06": {"coupling_eV_per_u½Å": 0.027, "coupling_taken_at": "Ga_As(+1)", "Sommerfeld_factor_at_300_K": 1.0, "coefficient_at_300_K_cm³_per_s": 2.8e-07, "cross_section_cm²": {"150 K": 2.2e-14, "450 K": 1.5e-14}, "its_activation_energy_near_300_K_eV": -0.01}}, "agreement_between_methods": {"the_level_lies": {"in the gap's lower half": "HSE06, DD-r²SCAN and HISS", "outside the gap": "r²SCAN"}, "the_lower_barrier_on_the_curves_is": {"the hole's": "HSE06, DD-r²SCAN, HISS and r²SCAN"}, "the_electron's_capture_is": {"inverted": "HSE06, DD-r²SCAN, HISS and r²SCAN"}, "the_hole's_capture_is": {"not inverted": "HSE06, DD-r²SCAN, HISS and r²SCAN"}, "range_of_λ_among_the_hybrids_as_percent_of_its_mean": 22}, "atoms_in_HSE06": {"orbital_that_takes_the_carrier": "By Löwdin's projections at x = 0.5 and one k-point, which can make like atoms differ, it has 25% on Ga1 (mostly p) and 19% on Ga5 (mostly p), and 9% on the half of the atoms that is furthest from the defect.", "bonds_and_near_distances_that_change_most_Å_from_+1_to_0": ["Ga5–Ga1 2.592 → 2.390", "Ga3–Ga1 2.561 → 2.524", "Ga4–Ga1 2.561 → 2.524", "Ga2–Ga1 2.560 → 2.524", "As2–Ga7 2.469 → 2.435", "As1–Ga6 2.469 → 2.435"], "columns": "atom | place at x = 0, in Å from the defect's middle | move to x = 1, in Å | moments at x = 0 and 1, in μB | Bader charges likewise", "nearest_atoms": ["Ga1 | 0.00 0.00 0.00 | 0.06 -0.05 0.05 | 0.71 0.44 | -0.01 -0.03", "Ga2 | -1.47 -1.49 -1.47 | 0.01 0.10 0.01 | 0.20 0.18 | 0.60 0.59", "Ga3 | -1.47 1.47 1.49 | 0.01 -0.01 -0.10 | 0.20 0.18 | 0.60 0.59", "Ga4 | 1.49 1.47 -1.47 | -0.10 -0.01 0.01 | 0.20 0.18 | 0.60 0.59", "Ga5 | 1.50 -1.50 1.50 | -0.06 0.06 -0.06 | 0.22 0.02 | 0.61 0.54", "As1 | -0.01 -2.85 2.85 | 0.05 -0.01 0.01 | 0.06 0.01 | -0.79 -0.81", "As2 | 2.85 0.01 2.85 | 0.01 -0.05 0.01 | 0.06 0.01 | -0.79 -0.81", "Ga6 | 1.43 -4.27 4.27 | 0.00 -0.01 0.01 | 0.02 0.00 | 0.81 0.81", "Ga7 | 4.27 -1.43 4.27 | 0.01 0.00 0.01 | 0.02 0.00 | 0.81 0.81"]}, "curves_in_HSE06": {"columns": "x | Q in u½Å | the cell's energy in eV above its own minimum, of Ga_As(+1) | of Ga_As(0). Brackets mark a point that the curve leaves out, as one charge's electrons are changing their state there or before it, and a dash one that wasn't obtained.", "points": ["-4.04 | -10.49 | 2.544 | –", "-2.86 | -7.42 | 1.375 | –", "-1.80 | -4.67 | 0.579 | –", "-0.82 | -2.14 | 0.129 | (0.582)", "0.00 | 0.00 | 0.000 | 0.265", "0.25 | 0.65 | 0.012 | 0.154", "0.50 | 1.30 | 0.051 | 0.070", "0.75 | 1.95 | 0.117 | 0.018", "1.00 | 2.59 | 0.214 | 0.000", "1.70 | 4.40 | (0.484) | 0.163", "2.31 | 6.00 | – | 0.638", "2.88 | 7.47 | – | 1.443", "3.42 | 8.87 | – | 2.654"]}, "host_crystal": {"primitive_cell_Å": ["2.8340 -2.8341 0.0000", "-2.8340 0.0000 -2.8340", "2.8340 2.8341 0.0000"], "supercell_matrix": [[3, 6, 3], [3, 0, 3], [3, 0, -3]], "nearest_image_Å": 17, "means_over_directions_in_r²SCAN": {"optical_permittivity": 11.67, "static_permittivity": 13.6, "mean_longitudinal_optical_phonon_meV": 36}, "masses_of_one_band_and_valley_in_HSE06": {"electron": {"density_of_states": 0.061, "harmonic_mean": 0.061}, "hole": {"density_of_states": 0.58, "harmonic_mean": 0.13}}}, "notes_on_the_results": {"notes_with_values_in_HSE06_unless_they_name_another_method": ["In the search for starts Ga_As(+1) had another spin within 0.1 eV, so its spin is undecided.", "In r²SCAN the level lies outside the gap, so one of the two charges would give up its carrier to a band.", "In this host bonds that should be equal can come out slightly unequal. "]}, "run_times": ["HSE06 relaxation and search for lower electronic states in our DFT code, 3 runs (216 atoms): 25 to 33 s each on one H100.", "HSE06 in our DFT code: both charges' relaxations, the points of both curves, and the searches for lower electronic states (216 atoms): 327 s on one H100.", "HSE06 relaxation of the perfect supercell, and band edges in the primitive cell, in our DFT code (216 atoms): 13 s on one H200.", "HSE06 electron–phonon couplings with the band edges in our DFT code (216 atoms): 217 s on one H100.", "DD-r²SCAN in our DFT code: both charges' relaxations, the points of both curves, and the searches for lower electronic states (216 atoms): 454 s on one H100.", "DD-r²SCAN relaxation of the perfect supercell, and band edges in the primitive cell, in our DFT code (216 atoms): 17 s on one H100.", "HISS in our DFT code: both charges' relaxations, the points of both curves, and the searches for lower electronic states (216 atoms): 331 s on one H100.", "HISS relaxation of the perfect supercell, and band edges in the primitive cell, in our DFT code (216 atoms): 24 s on one H100.", "r²SCAN in our DFT code: both charges' relaxations, the points of both curves, and the searches for lower electronic states (216 atoms): 2,361 s on 32 vCPUs (AMD EPYC 9755).", "r²SCAN relaxation of the perfect supercell, and band edges in the primitive cell, in our DFT code (216 atoms): 34 s on 32 vCPUs (AMD EPYC)."]}